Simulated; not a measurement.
{"formula": "CeCo2Al8", "space_group": "Pbam", "property": "a calculation that gave no result", "of": {"calculation": "magnetocrystalline anisotropy", "settings": {"functional": "r2SCAN", "self-consistent": false}}, "method": {"name": "magnetocrystalline anisotropy, for the crystal as relaxed in r²SCAN", "program": "dft"}, "notes": ["The remaining notes are on the crystal's structure and ground state.", "r²SCAN leaves the 4f electron of trivalent Ce at the Fermi level, which can make an insulator a metal. A partly filled 4f shell has several states in r²SCAN, and a calculation can end in one that is up to 0.1 eV per atom above the lowest.", "r²SCAN can give a metal moments that are too large, or that the real one lacks, and can choose the wrong order."], "caution": "The crystal's structure or ground state is in some doubt; see the notes after the results.", "structure": {"cell": {"a": 12.369, "b": 14.273, "c": 3.985}, "sites": [["Ce", "4g", 0.1592, 0.1814, 0], ["Co", "4g", 0.0347, 0.5947, 0], ["Co", "4g", 0.1512, 0.9033, 0], ["Al", "2a", 0, 0, 0], ["Al", "2d", 0, 0.5, 0.5], ["Al", "4g", 0.0955, 0.7473, 0], ["Al", "4g", 0.1595, 0.4559, 0], ["Al", "4h", 0.0257, 0.8683, 0.5], ["Al", "4h", 0.0474, 0.3212, 0.5], ["Al", "4h", 0.1587, 0.6207, 0.5], ["Al", "4h", 0.1688, 0.0079, 0.5], ["Al", "4h", 0.2354, 0.8278, 0.5]], "relaxed_in": "r²SCAN", "starting_structure": "a measured one from the Crystallography Open Database"}, "ground_state": {"method": "r²SCAN", "program": "dft", "energy_above_hull_meV_per_atom": 0, "magnetic_order": "antiferromagnetic", "kind_of_order_is_decided_in_this_method": false}, "notes_on_the_results": {"notes": ["The anisotropy is not settled, since the spins' response to spin–orbit coupling could not be solved.", "The remaining notes are on the crystal's structure and ground state.", "The magnetic order is undecided, since the states that were compared may fill their orbitals differently."]}, "run_times": {"this_calculation": ["r²SCAN single point with force-theorem magnetic anisotropy, stopped by an error (88 atoms, 45 k-points, spin-polarised): 15 min on 16 vCPUs (AMD EPYC)."]}}